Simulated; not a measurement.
{"film": "amorphous In–Ga–Zn oxide (In:Ga:Zn = 3:2:1)", "defect": "one added H", "method": "Plane-wave PAW DFT in VASP 6.6.1, with the potentials In_d, Ga_d_GW, Zn, O and H, at 450 eV, in a periodic amorphous cell of about 72 metal atoms, made self-consistent at the one k-point (¼, ¼, ¼). Each run begins with a rough one in PBEsol, which in a charged cell gives a BRMIX warning, as it starts from neutral atoms. Every run is a single point at a structure that r²SCAN relaxed in our DFT code, in a cell that a learned potential had quenched. A defect's structure is a minimum from a search about one site. It needn't be the lowest there, nor its charge the stable one. The cell has one defect for about 100 O, and a uniform background cancels any charge. Its O are matched to the perfect film's by the least movement, which also names any vacant site, and a distance from the defect is from the nearest of that site and its H. The O K edge is the absorption of X-rays by one O's 1s electron, in the dipole approximation, as the mean of three polarisations. The cell is made self-consistent, without spin, with a whole 1s electron or half of one taken from that O and from the cell, in the meta-GGA r²SCAN or LAK. With that density held, the empty levels are found at four special k-points. A line's energy is its level, plus the cost in total energy of the whole hole in the same functional, plus one constant for each method, which puts crystalline ZnO's highest peak at 537.6 eV, the median of seven published spectra, which span 1.1 eV. Lines are Gaussians, 1 eV wide at half height, and there are no vibrations or excitations of a second electron. Everything is for 528 to 548 eV. The edge is where the cross-section first reaches 0.25 Mb, the mean energy is weighted by it, and a peak is a maximum that stands out by 3% of the highest. An initial-state shift is the depth of r²SCAN's 1s level with no hole, less the mean in the perfect cell. For that, the levels of the half of the atoms that lie furthest from the defect are aligned with the perfect cell's. The O is the hydroxyl's, or at a vacancy the one within 4 Å whose level the vacancy changes most, up or down. It's compared with the O at the same site of the perfect film. A film's spectrum would be the mean over all its O. The initial-state shifts aren't corrected for the charged defect's periodic images or background. In, Ga and Zn count as bonded to O within 2.65, 2.35 and 2.5 Å, and to H within 2.45, 2.2 and 2.25, and H to O within 1.3.", "film's_making": "The film is modelled by 8 cubic, periodic and stoichiometric cells of 174 atoms, with no surface and no hydrogen of their own. A learned potential cooled each from a melt, at 10 K/ps from 1,900 to 700 K, at no pressure. r²SCAN relaxed the cells to zero pressure, though a cube keeps a shear stress of about 1 GPa, and aged them: it put a vacancy (neutral, and +2) or a proton at each O, or a hydride beside each metal atom, relaxed, undid that and relaxed again, and kept any form that was over 0.04 eV lower with no O–O or metal–metal bond. A wider search can still find lower ones. A sputtered or ALD film isn't made so, and its structure may differ.", "known_errors": "At three sites in r²SCAN with a whole hole, a 3×3×3 mesh in place of the four k-points changed the cross-section by 1% on average, and moved the edge and peaks by at most 0.1 eV, though a faint peak can come or go. No larger cell was tried, and no second code has repeated a spectrum.", "lab_check": "Six measured peaks of crystalline β-Ga₂O₃, In₂O₃ and Mg(OH)₂ were compared with our nearest ones. On the scale that we had fixed beforehand, from the highest peaks of ZnO and MgO, r²SCAN's with a whole hole were 1.0 eV off on average, or 30% of the peaks' spacing, which misses our bar of 15%. That matched different peaks of MgO, so after seeing the spectra we set the scale here on ZnO alone. On it the miss is 0.5 eV (15%) with a whole hole in either functional, which is no fresh test. Half a hole does as well on the oxides, but gives no separate first peak in the hydroxide. The heights weren't checked, and we found no measured spectrum of a film like these or of a defect.", "series": "O K edges: added H atoms in amorphous In–Ga–Zn oxide (In:Ga:Zn = 3:2:1)", "cell": {"name": "cell 3, site 129", "atoms_with_no_defect": "In36 Ga24 Zn12 O102", "side_Å": 12.99, "film's_density_g/cm³": 6.15}, "charge": "+1", "hydrogen_is": "a hydroxyl", "atoms_within_4_Å_of_the_defect_or_described_below,_by_their_numbers_in_this_cell,_xyz_in_Å": "H 174: 0.00 0.00 0.00; O 91: -0.67 -0.54 0.49; O 133: 0.90 0.97 -0.99; Ga 52: -2.21 0.76 0.56; Zn 60: -0.22 -2.43 -0.05; O 173: -0.85 2.12 1.12; Zn 68: 2.38 -0.64 -0.76; In 20: 1.30 1.70 1.46; O 138: -1.97 1.18 -1.28; In 22: 0.25 -0.26 -2.65; O 129: 1.87 -2.03 0.49; Zn 70: -0.88 -0.69 2.60; O 153: 0.41 -2.14 -1.82; In 0: -0.40 2.67 -1.03; O 117: 0.97 0.13 2.85; O 128: 3.05 0.44 0.76; O 123: -2.79 -0.53 1.79; In 12: 2.75 -0.98 2.34; O 125: -1.89 -3.25 0.35; O 98: 2.77 -0.43 -2.62; O 85: -1.60 -0.44 -3.54", "O": "atom 91", "is": "a hydroxyl's O", "neighbours_(and_how_many_O_each_metal_has)": "Zn at 2.01 Å (4 O), Ga at 2.03 Å (5 O), Zn at 2.12 Å (4 O); H at 0.992 Å", "from_the_defect_Å": 0.99, "in_the_perfect_film": "Ga at 1.96 Å (5 O), Zn at 1.97 Å (4 O), Zn at 2.04 Å (5 O), In at 2.32 Å (6 O)", "moved_from_there_Å": 0.43, "initial-state_shift_in_r²SCAN_eV": 0.32, "of_which_the_change_from_the_perfect_film_eV": 0.89, "absorption_in_the_perfect_film": {"cross-section_in_Mb_at_every_0.5_eV_from_528_eV": {"r²SCAN, whole hole": "0.00 0.00 0.00 0.00 0.01 0.02 0.07 0.16 0.32 0.57 0.80 0.90 0.88 0.76 0.62 0.56 0.55 0.58 0.61 0.68 0.75 0.75 0.74 0.76 0.82 0.93 0.88 0.68 0.55 0.47 0.42 0.38 0.35 0.37 0.39 0.37 0.33 0.30 0.27 0.25 0.25", "r²SCAN, half a hole": "0.00 0.00 0.00 0.01 0.03 0.06 0.12 0.22 0.38 0.56 0.74 0.90 0.91 0.77 0.69 0.65 0.65 0.63 0.64 0.75 0.82 0.81 0.80 0.83 0.96 1.15 1.14 0.94 0.77 0.66 0.56 0.47 0.44 0.47 0.48 0.46 0.41 0.36 0.31 0.29 0.30", "LAK, whole hole": "0.00 0.00 0.00 0.00 0.01 0.03 0.08 0.17 0.34 0.58 0.78 0.85 0.83 0.72 0.61 0.55 0.53 0.56 0.58 0.65 0.72 0.71 0.70 0.72 0.79 0.91 0.87 0.68 0.55 0.47 0.41 0.36 0.34 0.37 0.38 0.36 0.33 0.30 0.27 0.24 0.25"}, "peaks_in_eV_(and_Mb)": {"r²SCAN, whole hole": "533.6 (0.90), 540.6 (0.94), 545.0 (0.39)", "r²SCAN, half a hole": "533.8 (0.93), 540.7 (1.18), 544.9 (0.48)", "LAK, whole hole": "533.5 (0.85), 540.6 (0.92), 544.9 (0.39)"}, "edge_eV": {"r²SCAN, whole hole": 531.83, "r²SCAN, half a hole": 531.62, "LAK, whole hole": 531.77}, "mean_energy_eV": {"r²SCAN, whole hole": 538.74, "r²SCAN, half a hole": 539.0, "LAK, whole hole": 538.73}}, "absorption_with_the_defect": {"cross-section_in_Mb_at_every_0.5_eV_from_528_eV": {"r²SCAN, whole hole": "0.00 0.00 0.00 0.00 0.00 0.00 0.00 0.01 0.02 0.05 0.11 0.21 0.35 0.50 0.59 0.70 0.84 0.89 0.83 0.79 0.86 1.03 1.26 1.40 1.25 1.03 0.96 0.89 0.73 0.58 0.49 0.48 0.50 0.47 0.42 0.40 0.42 0.42 0.38 0.33 0.31", "r²SCAN, half a hole": "0.00 0.00 0.00 0.00 0.00 0.00 0.01 0.02 0.04 0.08 0.14 0.22 0.32 0.42 0.52 0.59 0.61 0.67 0.74 0.71 0.69 0.73 0.86 1.06 1.22 1.40 1.48 1.41 1.26 1.00 0.81 0.74 0.70 0.63 0.58 0.56 0.53 0.51 0.47 0.43 0.40", "LAK, whole hole": "0.00 0.00 0.00 0.00 0.00 0.00 0.00 0.01 0.02 0.05 0.11 0.20 0.33 0.47 0.57 0.68 0.85 0.92 0.83 0.78 0.85 1.01 1.22 1.35 1.19 0.96 0.90 0.86 0.75 0.61 0.51 0.49 0.49 0.46 0.41 0.39 0.41 0.42 0.39 0.34 0.31"}, "peaks_in_eV_(and_Mb)": {"r²SCAN, whole hole": "536.4 (0.89), 539.5 (1.40)", "r²SCAN, half a hole": "537.0 (0.74), 541.0 (1.48)", "LAK, whole hole": "536.4 (0.92), 539.5 (1.35)"}, "edge_eV": {"r²SCAN, whole hole": 533.67, "r²SCAN, half a hole": 533.65, "LAK, whole hole": 533.73}, "mean_energy_eV": {"r²SCAN, whole hole": 539.96, "r²SCAN, half a hole": 540.67, "LAK, whole hole": 539.99}}, "change_from_the_perfect_film_eV": {"edge": {"r²SCAN, whole hole": 1.84, "r²SCAN, half a hole": 2.03, "LAK, whole hole": 1.96}, "mean energy": {"r²SCAN, whole hole": 1.22, "r²SCAN, half a hole": 1.67, "LAK, whole hole": 1.26}}, "run_times": ["r²SCAN ground state, with core levels and field gradients, in VASP, 2 runs (174 to 175 atoms): 504 to 928 s each on 16 vCPUs (AMD EPYC).", "r²SCAN single point with a core hole, and its absorption at that density, in VASP, 2 runs (174 to 175 atoms): 1,620 to 2,431 s each on 16 vCPUs (AMD EPYC, Intel Xeon).", "r²SCAN single point with half a core hole, and its absorption at that density, in VASP, 2 runs (174 to 175 atoms): 1,925 to 2,097 s each on 16 vCPUs (AMD EPYC, Intel Xeon).", "LAK single point with a core hole, and its absorption at that density, in VASP, 2 runs (174 to 175 atoms): 2,148 to 2,740 s each on 16 vCPUs (AMD EPYC, Intel Xeon).", "LAK ground state, with core levels and field gradients, in VASP, 2 runs (174 to 175 atoms): 775 to 927 s each on 16 vCPUs (AMD EPYC, Intel Xeon)."]}